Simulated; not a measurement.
{"material": "CuAu(101) on Zr-ended ZrB₂(0001) (aluminium diboride structure)", "family": "metal films on borides", "design": {"metal": "CuAu(101)", "substrate": "ZrB2(0001):Zr"}, "interface": "CuAu(101) on Zr-ended ZrB₂(0001) (aluminium diboride structure)", "metal_structure": "L1₀", "model": "A clean film on a clean face, at 0 K. It is strained to a common cell with at least six of its atoms to a layer, and never to a smaller one or a multiple of that, even where the two lattices match, so it usually meets the face at many different sites. The work of adhesion is the work to part them, or twice the metal's surface energy if that is less. The contact angle follows from it by the Young–Dupré equation.", "method": "r²SCAN+rVV10 with PAW at 450 eV, in the DFT code. The learned potential PET-MAD searched for the face's reconstruction and the film's placing, and DFT relaxed the lowest that it found, with the ceramic's lower half held and the film's outer layers rigid. There is no dipole correction. Each material's crystal and surface energy, and an insulator's band edges, were calculated once beforehand, and aren't among this design's timed runs.", "check_against_measurements": {"summary": "The work of adhesion was compared with published wetting, mostly read at second hand (Samsonov 1973, Passerone 2006 and 2007, and others). Nearly all is of liquid drops, whose works were divided by 0.78, the median ratio of the liquids' measured tensions to the calculated surface energies. On 18 pairs, changes were 1.21 J/m² off, against 1.36 for predicting none. All 18 were calculated to wet fully, though 13 were measured at over 90°, perhaps on oxidised faces. Each value is then twice the metal's surface energy, whatever the substrate. With one disputed pair, Cu on TiB₂, the method is no better than predicting no change. The height is unchecked. Those pairs are all on TiB₂, ZrB₂ and HfB₂, so the other borides are unchecked, as are films of Sb, Bi and compounds.", "properties": {"work of adhesion": {"bar": "missed, with an error in a change of 1.21 J/m² where at most 0.45 was allowed, and 55% of signs right where 80% were needed", "least_change_taken_as_resolved": "1.3 J/m²"}}}, "warnings": ["The film is perfectly ordered, and none of its elements is let gather at a face. Its contact angle is only formal."], "caution": "Some of these results are doubtful; see the notes after them.", "work_of_adhesion_J_per_m2": 2.81, "work_to_part_J_per_m2": 3.95, "work_to_part_before_sides_relax_J_per_m2": 4.37, "work_to_part_by_PET_MAD_J_per_m2": 3.41, "given_back_as_sides_relax_J_per_m2": {"film": 0.41, "ceramic": 0.01}, "contact_angle_degrees": 0, "metal_surface_energy_J_per_m2": 1.41, "ceramic_surface_energy_mean_of_both_faces_J_per_m2": 4.35, "first_layer_above_highest_ceramic_atom_angstrom": 2.29, "first_layer_to_nearest_ceramic_atom": {"Au–B": {"least_angstrom": 3.98, "mean_angstrom": 4.04, "film_atoms": 6, "film_atoms_near_the_least": 6, "near_means_within_angstrom": 0.35}, "Au–Zr": {"least_angstrom": 2.8, "mean_angstrom": 2.86, "film_atoms": 6, "film_atoms_near_the_least": 6, "near_means_within_angstrom": 0.35}, "Cu–B": {"least_angstrom": 4.01, "mean_angstrom": 4.1, "film_atoms": 6, "film_atoms_near_the_least": 6, "near_means_within_angstrom": 0.35}, "Cu–Zr": {"least_angstrom": 2.69, "mean_angstrom": 2.81, "film_atoms": 6, "film_atoms_near_the_least": 6, "near_means_within_angstrom": 0.35}}, "in_the_top_angstrom_of_a_cell_of_the_bare_face": "1 Zr", "area_angstrom2": 78.0, "film_principal_strains": [0.0652, -0.0542], "angle_as_laid_between_film_shortest_in_plane_bond_and_face_shortest_repeat_degrees": 13.9, "k_mesh": [3, 3, 1], "crystals": ["CuAu is indexed in P4/mmm, with a = 2.845 Å, c = 3.533 Å, as DFT relaxed it. It started from the Crystallography Open Database's entry 9004223, which PET-MAD relaxed first."], "structure_relaxed_by_PET_MAD": {"cell_angstrom": [[-1.582, 8.22, 0.0], [-9.492, 0.0, 0.0], [0.0, 0.0, 28.86]], "elements": ["B", "B", "B", "B", "B", "B", "B", "B", "B", "B", "B", "B", "B", "B", "B", "B", "B", "B", "Zr", "Zr", "Zr", "Zr", "Zr", "Zr", "Zr", "Zr", "Zr", "B", "B", "B", "B", "B", "B", "B", "B", "B", "B", "B", "B", "B", "B", "B", "B", "B", "B", "Zr", "Zr", "Zr", "Zr", "Zr", "Zr", "Zr", "Zr", "Zr", "B", "B", "B", "B", "B", "B", "B", "B", "B", "B", "B", "B", "B", "B", "B", "B", "B", "B", "Zr", "Zr", "Zr", "Zr", "Zr", "Zr", "Zr", "Zr", "Zr", "Cu", "Cu", "Cu", "Cu", "Cu", "Cu", "Au", "Au", "Au", "Au", "Au", "Au", "Cu", "Cu", "Cu", "Cu", "Cu", "Cu", "Au", "Au", "Au", "Au", "Au", "Au", "Cu", "Cu", "Cu", "Cu", "Cu", "Cu", "Au", "Au", "Au", "Au", "Au", "Au", "Cu", "Cu", "Cu", "Cu", "Cu", "Cu", "Au", "Au", "Au", "Au", "Au", "Au"], "positions_angstrom": [[-6.327, 1.827, 5.5], [-7.909, 4.567, 5.5], [-9.491, 7.307, 5.5], [-3.163, 1.827, 5.5], [-4.745, 4.567, 5.5], [-6.327, 7.307, 5.5], [-9.491, 1.827, 5.5], [-1.581, 4.567, 5.5], [-3.163, 7.307, 5.5], [-4.747, 0.914, 5.5], [-6.328, 3.654, 5.5], [-7.91, 6.394, 5.5], [-1.583, 0.914, 5.5], [-3.165, 3.654, 5.5], [-4.747, 6.394, 5.5], [-7.91, 0.914, 5.5], [-9.492, 3.654, 5.5], [-1.583, 6.394, 5.5], [-6.328, 0.0, 7.142], [-7.91, 2.74, 7.142], [-9.492, 5.48, 7.142], [-3.164, 0.0, 7.142], [-4.746, 2.74, 7.142], [-6.328, 5.48, 7.142], [-9.492, 0.0, 7.142], [-1.582, 2.74, 7.142], [-3.164, 5.48, 7.142], [-6.328, 1.827, 8.954], [-7.91, 4.567, 8.954], [-9.492, 7.307, 8.954], [-3.164, 1.827, 8.954], [-4.746, 4.567, 8.954], [-6.328, 7.307, 8.954], [-9.492, 1.827, 8.954], [-1.582, 4.567, 8.954], [-3.164, 7.307, 8.954], [-4.746, 0.913, 8.954], [-6.328, 3.653, 8.954], [-7.91, 6.393, 8.954], [-1.582, 0.913, 8.954], [-3.164, 3.653, 8.954], [-4.746, 6.393, 8.954], [-7.91, 0.913, 8.954], [-9.492, 3.653, 8.954], [-1.582, 6.393, 8.954], [-6.329, 0.002, 10.74], [-7.909, 2.744, 10.738], [-9.489, 5.48, 10.741], [-3.166, 0.001, 10.731], [-4.749, 2.743, 10.732], [-6.332, 5.484, 10.74], [0.002, -0.002, 10.734], [-1.58, 2.74, 10.731], [-3.163, 5.48, 10.731], [-6.329, 1.838, 12.516], [-7.91, 4.573, 12.527], [-9.489, 7.3, 12.522], [-3.165, 1.825, 12.501], [-4.749, 4.573, 12.504], [-6.333, 7.32, 12.518], [-9.487, 1.822, 12.51], [-1.579, 4.559, 12.516], [-3.164, 7.301, 12.508], [-4.748, 0.922, 12.518], [-6.33, 3.664, 12.524], [-7.914, 6.4, 12.534], [-1.582, 0.906, 12.498], [-3.159, 3.652, 12.502], [-4.746, 6.4, 12.508], [-7.909, 0.917, 12.514], [-9.488, 3.651, 12.517], [-1.577, 6.381, 12.511], [-6.337, 0.048, 14.246], [-7.912, 2.747, 14.251], [-9.5, 5.451, 14.265], [-3.154, 0.005, 14.231], [-4.727, 2.771, 14.214], [-6.307, 5.523, 14.237], [-0.001, -0.022, 14.196], [-1.577, 2.698, 14.204], [-3.176, 5.464, 14.216], [-10.354, 15.183, 16.616], [-9.989, 8.986, 16.538], [-13.592, 6.613, 16.64], [-11.162, 11.208, 16.608], [-14.926, 9.839, 16.606], [-16.165, 12.62, 16.583], [-6.405, 7.47, 16.543], [-7.905, 10.355, 16.593], [-12.562, 9.036, 16.573], [-9.267, 12.906, 16.578], [-13.656, 12.055, 16.573], [-12.733, 14.653, 16.518], [-9.037, 14.572, 18.841], [-7.952, 9.02, 18.848], [-12.422, 7.718, 18.876], [-8.509, 11.843, 18.892], [-12.972, 10.57, 18.825], [-13.524, 13.332, 18.894], [-9.932, 7.11, 18.957], [-10.487, 9.852, 18.911], [-14.893, 8.461, 18.944], [-11.057, 12.579, 18.878], [-15.517, 11.172, 18.874], [-16.072, 13.899, 18.916], [-11.71, 13.848, 21.144], [-10.656, 8.368, 21.144], [-15.138, 6.998, 21.144], [-11.183, 11.108, 21.144], [-15.665, 9.738, 21.144], [-16.192, 12.478, 21.144], [-8.151, 7.683, 21.144], [-8.678, 10.423, 21.144], [-13.16, 9.053, 21.144], [-9.206, 13.163, 21.144], [-13.688, 11.793, 21.144], [-14.215, 14.533, 21.144], [-9.947, 14.387, 23.36], [-8.892, 8.907, 23.36], [-13.374, 7.537, 23.36], [-9.42, 11.647, 23.36], [-13.902, 10.277, 23.36], [-14.429, 13.017, 23.36], [-10.87, 6.852, 23.36], [-11.397, 9.592, 23.36], [-15.879, 8.222, 23.36], [-11.924, 12.332, 23.36], [-16.406, 10.962, 23.36], [-16.934, 13.702, 23.36]]}, "structure_relaxed_by_DFT": {"cell_angstrom": [[-1.582, 8.22, 0.0], [-9.492, 0.0, 0.0], [0.0, 0.0, 28.86]], "elements": ["B", "B", "B", "B", "B", "B", "B", "B", "B", "B", "B", "B", "B", "B", "B", "B", "B", "B", "Zr", "Zr", "Zr", "Zr", "Zr", "Zr", "Zr", "Zr", "Zr", "B", "B", "B", "B", "B", "B", "B", "B", "B", "B", "B", "B", "B", "B", "B", "B", "B", "B", "Zr", "Zr", "Zr", "Zr", "Zr", "Zr", "Zr", "Zr", "Zr", "B", "B", "B", "B", "B", "B", "B", "B", "B", "B", "B", "B", "B", "B", "B", "B", "B", "B", "Zr", "Zr", "Zr", "Zr", "Zr", "Zr", "Zr", "Zr", "Zr", "Cu", "Cu", "Cu", "Cu", "Cu", "Cu", "Au", "Au", "Au", "Au", "Au", "Au", "Cu", "Cu", "Cu", "Cu", "Cu", "Cu", "Au", "Au", "Au", "Au", "Au", "Au", "Cu", "Cu", "Cu", "Cu", "Cu", "Cu", "Au", "Au", "Au", "Au", "Au", "Au", "Cu", "Cu", "Cu", "Cu", "Cu", "Cu", "Au", "Au", "Au", "Au", "Au", "Au"], "positions_angstrom": [[-6.327, 1.827, 5.5], [-7.909, 4.567, 5.5], [-9.491, 7.307, 5.5], [-3.163, 1.827, 5.5], [-4.745, 4.567, 5.5], [-6.327, 7.307, 5.5], [-9.491, 1.827, 5.5], [-1.581, 4.567, 5.5], [-3.163, 7.307, 5.5], [-4.747, 0.914, 5.5], [-6.328, 3.654, 5.5], [-7.91, 6.394, 5.5], [-1.583, 0.914, 5.5], [-3.165, 3.654, 5.5], [-4.747, 6.394, 5.5], [-7.91, 0.914, 5.5], [-9.492, 3.654, 5.5], [-1.583, 6.394, 5.5], [-6.328, 0.0, 7.142], [-7.91, 2.74, 7.142], [-9.492, 5.48, 7.142], [-3.164, 0.0, 7.142], [-4.746, 2.74, 7.142], [-6.328, 5.48, 7.142], [-9.492, 0.0, 7.142], [-1.582, 2.74, 7.142], [-3.164, 5.48, 7.142], [-6.328, 1.827, 8.954], [-7.91, 4.567, 8.954], [-9.492, 7.307, 8.954], [-3.164, 1.827, 8.954], [-4.746, 4.567, 8.954], [-6.328, 7.307, 8.954], [-9.492, 1.827, 8.954], [-1.582, 4.567, 8.954], [-3.164, 7.307, 8.954], [-4.746, 0.913, 8.954], [-6.328, 3.653, 8.954], [-7.91, 6.393, 8.954], [-1.582, 0.913, 8.954], [-3.164, 3.653, 8.954], [-4.746, 6.393, 8.954], [-7.91, 0.913, 8.954], [-9.492, 3.653, 8.954], [-1.582, 6.393, 8.954], [-6.329, -0.002, 10.74], [-7.909, 2.74, 10.737], [-9.491, 5.478, 10.74], [-3.167, -0.002, 10.733], [-4.748, 2.74, 10.736], [-6.332, 5.482, 10.739], [0.002, -0.005, 10.735], [-1.581, 2.737, 10.734], [-3.163, 5.478, 10.734], [-6.331, 1.83, 12.509], [-7.911, 4.566, 12.518], [-9.489, 7.295, 12.516], [-3.167, 1.821, 12.495], [-4.75, 4.569, 12.496], [-6.336, 7.314, 12.51], [-9.487, 1.82, 12.499], [-1.579, 4.56, 12.51], [-3.166, 7.297, 12.5], [-4.749, 0.914, 12.511], [-6.331, 3.657, 12.514], [-7.916, 6.394, 12.525], [-1.581, 0.904, 12.49], [-3.162, 3.65, 12.496], [-4.746, 6.396, 12.502], [-7.91, 0.911, 12.505], [-9.489, 3.65, 12.507], [-1.579, 6.378, 12.505], [-6.347, 0.037, 14.232], [-7.915, 2.734, 14.221], [-9.497, 5.446, 14.25], [-3.154, -0.002, 14.206], [-4.733, 2.766, 14.198], [-6.311, 5.514, 14.208], [-0.007, -0.026, 14.176], [-1.583, 2.7, 14.181], [-3.179, 5.454, 14.207], [-10.337, 15.134, 16.583], [-9.934, 8.936, 16.49], [-13.571, 6.669, 16.604], [-11.103, 11.196, 16.546], [-14.925, 9.819, 16.574], [-16.099, 12.655, 16.516], [-6.397, 7.443, 16.49], [-7.902, 10.402, 16.564], [-12.531, 9.073, 16.536], [-9.232, 12.896, 16.536], [-13.613, 12.027, 16.571], [-12.718, 14.638, 16.487], [-9.021, 14.588, 18.775], [-7.937, 9.042, 18.789], [-12.414, 7.723, 18.801], [-8.477, 11.869, 18.84], [-12.956, 10.562, 18.795], [-13.492, 13.345, 18.843], [-9.921, 7.127, 18.9], [-10.47, 9.863, 18.837], [-14.892, 8.458, 18.881], [-11.038, 12.583, 18.802], [-15.495, 11.182, 18.808], [-16.052, 13.906, 18.85], [-11.721, 13.854, 21.042], [-10.667, 8.374, 21.042], [-15.149, 7.004, 21.042], [-11.194, 11.114, 21.042], [-15.676, 9.744, 21.042], [-16.204, 12.484, 21.042], [-8.162, 7.689, 21.042], [-8.689, 10.43, 21.042], [-13.172, 9.06, 21.042], [-9.217, 13.17, 21.042], [-13.699, 11.8, 21.042], [-14.226, 14.54, 21.042], [-9.958, 14.394, 23.258], [-8.903, 8.913, 23.258], [-13.386, 7.543, 23.258], [-9.431, 11.654, 23.258], [-13.913, 10.283, 23.258], [-14.44, 13.024, 23.258], [-10.881, 6.858, 23.258], [-11.408, 9.598, 23.258], [-15.89, 8.228, 23.258], [-11.935, 12.338, 23.258], [-16.418, 10.968, 23.258], [-16.945, 13.709, 23.258]]}, "work_of_adhesion_is_capped": "The calculated work to part is larger than the metal's own work of cohesion, so the work of adhesion is the latter. The work to part is the interface's, and a margin of under about 0.1 J/m² doesn't settle which would break first.", "notes_on_the_results": {"warnings": ["The first layer's atoms have moved sideways against one another by 0.7 Å in rms, so that layer has turned or rearranged under the rest of the film, and the results are for that structure. In PET-MAD this placing takes 3.41 J/m² to part, against a median of 3.37 for all 16."]}, "run_times": ["search of a film's placings with PET-MAD (129 atoms): 107 s on 16 vCPUs (AMD EPYC).", "r²SCAN+rVV10 relaxation of a slab, 5 runs (48 to 129 atoms): 35 to 1,046 s each on 16 vCPUs (AMD EPYC, Intel Xeon)."]}